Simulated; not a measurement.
{"formula": "C8H4O4Sn", "space_group": "C2", "property": "relaxed structure and formation energy", "method": {"name": "r²SCAN+rVV10", "program": "dft", "known_error": "On molecular and organic crystals with hydrogen in our tests, none with a Hubbard U, it put 14 formation energies 0.1 eV per atom below their measured enthalpies, and made volumes 5% too small, on average. Its competing phases and elements may have used one too. Put on one zero, their energies agreed within 0.13 meV per atom in nine of ten, but about one magnetic run in fifty ended in another state."}, "notes": ["The values with spin–orbit coupling rest on a further run, with no atom moved. All the others leave it out.", "The hull is built from a list of measured and predicted phases of these elements, in the same method. Most of those were relaxed by a learned potential and then loosely by DFT, which in a few left the potential's cell as it was.", "The formation energy leaves out zero-point energy, which matters with so much hydrogen.", "An organic compound can lie far above the hull and still keep, since its bonds change only over high barriers.", "The groups are judged by their atoms' distances, and leave out bonds to metals.", "A label such as H1 counts that element's sites, in the structure's order.", "Our list of phases has no other structure of this formula, so none was compared.", "The gap in r²SCAN+rVV10 is typically 20 to 30% too narrow, by our tests."], "structure": {"cell": {"a": 14.114, "b": 4.783, "c": 12.671, "beta": 118.56}, "sites": [["Sn", "4c", 0.1362, -0.0147, 0.045], ["H", "4c", 0.0849, 0.0389, 0.6417], ["H", "4c", 0.0999, 0.2273, 0.473], ["H", "4c", 0.2079, 0.6442, 0.296], ["H", "4c", 0.247, 0.0349, 0.4395], ["C", "4c", 0.0199, 0.3993, 0.1557], ["C", "4c", 0.02, 0.9506, 0.6536], ["C", "4c", 0.0401, 0.6277, 0.244], ["C", "4c", 0.0428, 0.739, 0.7377], ["C", "4c", 0.0839, 0.057, 0.4101], ["C", "4c", 0.1445, 0.7332, 0.3102], ["C", "4c", 0.1572, 0.6424, 0.8043], ["C", "4c", 0.1663, 0.9492, 0.3916], ["O", "4c", 0.0736, 0.2927, 0.8946], ["O", "4c", 0.0969, 0.3326, 0.1366], ["O", "4c", 0.1935, 0.4832, 0.7549], ["O", "4c", 0.2189, 0.742, 0.9101]], "relaxed_in": "r²SCAN+rVV10", "before_relaxation": {"source": "a measured one from the Crystallography Open Database", "space_group": "C2", "cell": {"a": 14.21, "b": 4.851, "c": 12.931, "beta": 117.85}, "sites": [["Sn", "4c", 0.1373, 0, 0.0449], ["H", "4c", 0.0779, 0.0201, 0.6482], ["H", "4c", 0.0944, 0.1777, 0.4607], ["H", "4c", 0.1961, 0.6542, 0.2977], ["H", "4c", 0.2301, 0.0032, 0.4292], ["C", "4c", 0.0181, 0.4067, 0.1538], ["C", "4c", 0.0233, 0.9458, 0.6599], ["C", "4c", 0.0371, 0.6273, 0.2399], ["C", "4c", 0.0451, 0.7402, 0.7419], ["C", "4c", 0.0798, 0.0411, 0.4048], ["C", "4c", 0.1405, 0.7289, 0.3074], ["C", "4c", 0.1593, 0.644, 0.8075], ["C", "4c", 0.1613, 0.9348, 0.387], ["O", "4c", 0.0742, 0.3083, 0.9003], ["O", "4c", 0.096, 0.3331, 0.1379], ["O", "4c", 0.1945, 0.4852, 0.7606], ["O", "4c", 0.2196, 0.749, 0.9096]]}}, "values": {"formation_energy_eV_per_atom": -0.488, "energy_above_hull_meV_per_atom": 233, "cohesive_energy_eV_per_atom": 5.54, "band_gap_eV": 2.63, "gap_is_direct": false, "least_direct_gap_eV": 2.64, "density_g_per_cm3": 2.5, "volume_Å3_per_atom": 11.05, "magnetic_order": "none", "formation_energy_with_spin_orbit_eV_per_atom": -0.486, "band_gap_with_spin_orbit_eV": 2.63, "least_direct_gap_with_spin_orbit_eV": 2.64, "covalent_groups_of_non_metals_per_formula_unit": {"C8H4O4": 1}, "dimensions_of_bonding": 2, "is_polar": true, "nearest_neighbours_Å": {"H–C": 1.08, "C–O": 1.24, "C–C": 1.39, "Sn–O": 2.21}, "neighbours": {"Sn": "5 O (3 at 2.21 to 2.24 and 2 at 2.53 to 2.75 Å)", "H1, H2, H3 and H4": "1 C at 1.08 to 1.09 Å", "C1 and C7": "2 O at 1.24 to 1.29 Å (121 to 126° apart) and 1 C at 1.49 Å", "C2, C5, C6 and C8": "1 H at 1.08 to 1.09 Å and 2 C at 1.39 to 1.40 Å (C–C–C 120 to 121°)", "C3 and C4": "3 C at 1.39 to 1.49 Å", "O1 and O2": "1 C at 1.26 to 1.27 Å and 1 Sn at 2.23 to 2.24 Å (C–O–Sn 126 to 137°)", "O3": "1 C at 1.24 Å and 1 Sn at 2.53 Å (C–O–Sn 85°)", "O4": "1 C at 1.29 Å and 2 Sn at 2.21 and 2.75 Å"}, "shortest_distances_of_other_pairs_Å": {"Sn–C": 2.72, "Sn–Sn": 3.45}, "lowest_mixture_of_other_formulas": [{"formula": "C", "share_of_atoms": 0.471}, {"formula": "H2O", "space_group": "R-3", "share_of_atoms": 0.353, "formation_energy_eV_per_atom": -1.067, "structure_is_from": "the Materials Project"}, {"formula": "SnO2", "space_group": "P4_2/mnm", "share_of_atoms": 0.176, "formation_energy_eV_per_atom": -1.953, "structure_is_from": "the Materials Project"}], "energy_above_that_mixture_meV_per_atom": 233}, "measured": ["Measured at an unlisted temperature: a = 14.210 Å, b = 4.851 Å, c = 12.931 Å and β = 117.85° (Wang et al., Crystal Growth & Design, 2010; COD 4501864). The relaxed volume is 4.7% smaller. In the measured cell, the relaxed fractional coordinates put every atom but H within 0.11 Å of its measured place, and every H within 0.29 Å. A measured place of H is often rough, above all where it was found with X-rays, which hardly see H and put it too near the atom that it is bonded to.", "Measured: volume 11.59 Å³/atom (293 K, diffraction)."], "notes_on_the_results": {"notes": ["DFT reaches this structure both by itself and after a learned potential has taken the relaxation's first steps. No distortion of lower symmetry was looked for, except any that an order of spins or orbitals brings, so the crystal may be unstable against one.", "Through its 5 O, Sn shares corners with 2 Sn (Sn–O–Sn 134°). That count leaves out C.", "The strongest bonds, judged by their lengths, form layers, and the shortest contact between those is H–H at 2.40 Å. Between atoms other than H it is C–C at 3.56 Å.", "The formation energy is relative to grey Sn, H₂ molecules, graphite and O₂ molecules.", "No moments survive from a start with parallel spins.", "The band gap is indirect, from a point near k = (0, 0.43, 0.12) to the zone-boundary point k = (0.5, 0.5, −0.5). At their nearest, the two edges' k-points lie 0.26 Å⁻¹ apart. The least direct gap lies at the zone-boundary point k = (0.5, 0.5, −0.5). Here k is in the reciprocal axes of the conventional cell."]}, "run_times": {"relaxation_and_ground_state": ["The learned potential PET-MAD, first guess at the structure, which DFT may not use (34 atoms): 21 s on 4 vCPUs (Intel Xeon).", "r²SCAN+rVV10 single point, 2 runs (34 atoms, 30 k-points, spin-polarised): 15 to 17 s each on 16 vCPUs (AMD EPYC).", "r²SCAN+rVV10 single point (34 atoms, 24 k-points): 17 s on 4 vCPUs (AMD EPYC).", "r²SCAN+rVV10 relaxation, 3 runs (34 atoms): from 19 s (24 k-points, 9 steps) to 33 s (30 k-points, 13 steps) on 16 vCPUs (AMD EPYC), summing to 72 s.", "r²SCAN+rVV10 single point with band energies, 3 runs (34 atoms, 30 k-points): from 12 s (bands at 15 k-points) to 25 s (bands at 65 k-points) on 16 vCPUs (AMD EPYC), summing to 50 s.", "r²SCAN+rVV10+SOC single point with band energies (34 atoms, 24 k-points, bands at 11 k-points): 28 s on 16 vCPUs (AMD EPYC).", "Together these used 51 vCPU-minutes."]}}